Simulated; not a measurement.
{"formula": "Zn2PaNpO8", "space_group": "C2/m", "property": "band gap", "method": {"name": "HSE06, without phonons or spin–orbit coupling, but for the values that name the coupling", "program": "dft", "known_error": "In our three tests on gaps that end in an empty f level, HSE06 without spin–orbit coupling lay 0 to 1.1 eV above the measured optical gap."}, "notes": ["HSE06's band edges were sought on its k-mesh, at points where the ground state's bands lie at or near their edges, and where its own levels pointed to a narrower gap. So a place that symmetry doesn't fix is usually taken from those bands, and is only rough.", "The change that spin–orbit coupling makes to the gap is from HSE06 made self-consistent with it.", "Coordinates of k are in the reciprocal axes of the conventional cell.", "The remaining notes are on the crystal's structure and ground state.", "Few compounds of Pa have been made, so a missing competing phase is likelier than usual."], "structure": {"cell": {"a": 6.779, "b": 6.386, "c": 7.15, "beta": 92.11}, "sites": [["Zn", "4i", 0.4833, 0, 0.7799], ["Pa", "2a", 0, 0, 0], ["Np", "2c", 0, 0, 0.5], ["O", "4i", 0.2712, 0, 0.5155], ["O", "4i", 0.3016, 0, 0.0025], ["O", "8j", 0.0024, 0.2007, 0.263]], "relaxed_in": "r²SCAN", "starting_structure": "a calculated one from the Alexandria database"}, "values": {"band_gap_eV": 2.47, "gap_type": "indirect, but nearly direct", "valence_top_at": "near k = (0, 0.61, 0)", "conduction_bottom_at": "zone-boundary point k = (1, 0, 0)", "least_direct_gap_eV": 2.48, "least_direct_gap_at": "zone-boundary point k = (1, 0, 0)", "band_gap_with_spin_orbit_eV": 2.19, "gap_type_with_spin_orbit": "direct, or nearly so", "least_direct_gap_with_spin_orbit_eV": 2.19}, "ground_state": {"method": "r²SCAN", "program": "dft", "energy_above_hull_meV_per_atom": 62, "band_gap_eV": 0.95, "band_gap_with_spin_orbit_eV": 0.79, "magnetic_order": "none"}, "notes_on_the_results": {"notes": ["The coupling changes the ground state's gap by at most a third, and on average narrows its direct gaps by under a third of the least one, so the bands are taken not to be inverted by it."]}, "run_times": {"this_property": ["HSE06 single point with band energies, 2 runs (12 atoms): 93 s (108 k-points, bands at 4 k-points) and 1.8 min (75 k-points, bands at 6 k-points) on 16 vCPUs (Intel Xeon).", "HSE06+SOC single point with band energies (12 atoms, 75 k-points, bands at 3 k-points): 6.2 min on 16 vCPUs (Intel Xeon).", "Together these used 2.5 vCPU-hours."]}}